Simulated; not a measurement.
{"formula": "Ba2P2Se6", "space_group": "P2_1/c", "property": "dielectric response", "method": {"name": "r²SCAN perturbation theory for the field, and r²SCAN+rVV10 finite displacements for the vibrations, at 0 K", "program": "dft", "known_error": "In our tests against measurements, in r²SCAN, electronic permittivities of main-group and closed-shell compounds were typically 4% too high (65 crystals), and static ones under 20 were 4% off (85, mostly measured at room temperature)."}, "notes": ["The indices and the reflectance, at normal incidence, hold well below the gap and above the vibrations, and the polarisability is by Clausius and Mossotti's relation. A single permittivity is a mean over directions, and the single index and the reflectance follow from the mean electronic permittivity. The principal indices are listed lowest first, and the birefringence is their spread.", "Tensors have x along a and y in the plane of a and b, and a Born tensor is that of the atom at its site's listed position, with a row for each direction of the field. An element's sites are numbered in the structure's order.", "The listed frequencies are harmonic, at Γ and transverse, with each degenerate set given once. Stability away from Γ wasn't calculated.", "The remaining notes are on the crystal's structure and ground state.", "The gap in r²SCAN+rVV10 is typically 20 to 30% too narrow, by our tests."], "caution": "The crystal's structure or ground state is in some doubt; see the notes after the results.", "structure": {"cell": {"a": 7.045, "b": 7.857, "c": 12.437, "beta": 123.68}, "sites": [["Ba", "4e", 0.2099, 0.0921, 0.2499], ["P", "4e", 0.1049, 0.6117, 0.0598], ["Se", "4e", 0.1455, 0.2022, 0.9633], ["Se", "4e", 0.2839, 0.7063, 0.9734], ["Se", "4e", 0.3257, 0.5175, 0.2571]], "relaxed_in": "r²SCAN+rVV10", "starting_structure": "a measured one from the Crystallography Open Database"}, "values": {"static_permittivity": 9.38, "electronic_permittivity": 5.68, "ionic_permittivity": 3.7, "refractive_index": 2.38, "principal_refractive_indices": [2.331, 2.377, 2.439], "birefringence": 0.108, "reflectance_below_the_gap": 0.167, "electronic_polarisability_Å3_per_formula_unit": 41.7, "static_permittivity_tensor": [[10.1, 0, -0.34], [0, 8.79, 0], [-0.34, 0, 9.26]], "electronic_permittivity_tensor": [[5.79, 0, -0.15], [0, 5.44, 0], [-0.15, 0, 5.81]], "born_charges_e": [{"site": "Ba", "mean": 2.67, "tensor": [[2.72, 0.12, -0.15], [0.19, 2.51, -0.16], [0, -0.35, 2.77]]}, {"site": "P", "mean": 1.72, "tensor": [[1.9, -0.33, -0.35], [-0.29, 1.46, -0.41], [-0.16, -0.42, 1.79]]}, {"site": "Se1", "mean": -1.43, "tensor": [[-1.52, 0.51, 0.26], [0.44, -1.63, -0.06], [0.19, 0.02, -1.15]]}, {"site": "Se2", "mean": -1.44, "tensor": [[-1.75, -0.04, 0.21], [-0.15, -1.16, -0.05], [0.05, -0.17, -1.42]]}, {"site": "Se3", "mean": -1.51, "tensor": [[-1.34, -0.06, 0.03], [-0.1, -1.18, 0.12], [-0.09, 0.39, -2.0]]}], "infrared_active_frequencies_cm-1": [55, 58, 64, 72, 77, 81, 83, 86, 89, 91, 97, 103, 104, 109, 111, 133, 138, 148, 149, 184, 185, 300, 301, 453, 456, 465, 470], "permittivity_that_each_adds": [0.03, 0.17, 0.01, 0.57, 0.04, 0.0, 0.38, 0.34, 0.59, 0.15, 0.51, 0.0, 0.27, 0.0, 0.05, 0.0, 0.12, 0.02, 0.09, 0.01, 0.04, 0.03, 0.05, 0.01, 0.11, 0.03, 0.07], "other_optical_frequencies_cm-1": [44, 53, 58, 62, 65, 68, 71, 84, 87, 92, 99, 99, 118, 122, 123, 124, 129, 130, 152, 153, 163, 166, 223, 224, 458, 460, 469, 474, 476, 482], "highest_polar_longitudinal_frequency_cm-1": 478}, "ground_state": {"method": "r²SCAN+rVV10", "program": "dft", "energy_above_hull_meV_per_atom": 0, "magnetic_order": "none"}, "notes_on_the_results": {"notes": ["Of the 3.70 that the ions add to the mean permittivity, 0.59 comes from the vibration at 89 cm⁻¹ (kinetic energy 49% Se and 44% Ba), 0.57 from that at 72 cm⁻¹ (66% Se and 30% Ba) and 0.51 from that at 97 cm⁻¹ (62% Se and 35% Ba). The lowest vibration that adds 0.1 or more is at 58 cm⁻¹ (69% Se, 20% Ba and 11% P), and adds 0.17. The polar vibrations' mean frequency, weighted by what each adds and taken over inverse squares, is 89 cm⁻¹.", "The lowest optical vibration's kinetic energy is 54% Ba and 45% Se, and the highest one's 87% P and 12% Se.", "The structure's symmetry forbids piezoelectricity.", "The remaining notes are on the crystal's structure and ground state.", "Learned potentials relaxed some other structures of this formula and put them higher, and DFT didn't calculate them, so one may still be lower."]}, "run_times": {"this_property": ["r²SCAN+rVV10 finite-difference Γ-point phonons with their ground state (20 atoms, 36 k-points): 7.5 min on 16 vCPUs (AMD EPYC).", "r²SCAN DFPT permittivity and Born charges with their ground state (20 atoms, 36 k-points, further k-points of its own for the field's response): 67 s on 16 vCPUs (AMD EPYC).", "Together these used 2.3 vCPU-hours."]}}